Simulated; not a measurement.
{"formula": "Fe2Pt9Au", "space_group": "P4/mmm", "property": "plasma frequency and Fermi velocity", "method": {"name": "r²SCAN", "program": "The DFT code and BoltzTraP2 26.3.1", "known_error": "In our tests on 28 metals, its plasma frequencies missed the measured ones by 13% in the median and were mostly too high, most of all in the magnets Fe and FeSn, at 1.7 and 2.6 times the measured."}, "notes": ["BoltzTraP2 interpolated the bands from 4800 irreducible k-points. The sums over the Fermi surface are at 300 K, without spin–orbit coupling. The plasma frequency is Drude's, unscreened. All electrons are taken to have one mean free path λ, which isn't calculated. Correlations that make electrons heavier are left out.", "These are the figures of the magnetic order that is given, and can change much with that order.", "The remaining notes are on the crystal's structure and ground state.", "r²SCAN puts the magnetic metals Cr, Fe and Co too low in energy beside many of their compounds, so one that has been made can seem unstable, most of all where that element is among its competing phases.", "r²SCAN can give a metal moments that are too large, or that the real one lacks, and can choose the wrong order."], "values": {"plasma_frequency_eV": 5.12, "rms_fermi_velocity_1e5_m_per_s": 4.61, "resistivity_times_mean_free_path_1e-16_ohm_m2": 10.1, "lowest_plasma_frequency_eV": 4.47, "highest_plasma_frequency_eV": 5.42, "resistivity_times_mean_free_path_along_best_axis_1e-16_ohm_m2": 8.97, "resistivity_times_mean_free_path_along_worst_axis_1e-16_ohm_m2": 13.7, "spin_polarisation_of_current_percent": 27}, "structure": {"cell": {"a": 3.915, "c": 11.789}, "sites": [["Fe", "2g", 0, 0, 0.3319], ["Pt", "1c", 0.5, 0.5, 0], ["Pt", "2e", 0, 0.5, 0.5], ["Pt", "2h", 0.5, 0.5, 0.3384], ["Pt", "4i", 0, 0.5, 0.1771], ["Au", "1a", 0, 0, 0]], "relaxed_in": "r²SCAN", "starting_structure": "a calculated one from the Alexandria database"}, "ground_state": {"method": "r²SCAN", "program": "dft", "energy_above_hull_meV_per_atom": 23, "magnetic_order": "ferromagnetic"}, "notes_on_the_results": {"notes": ["The plasma frequency is 5.42 eV in the ab plane and 4.47 along c, with a root mean square of 5.12.", "The resistivity times λ is 8.97 × 10⁻¹⁶ Ω m² in the ab plane and 13.7 along c, with a harmonic mean of 10.1.", "The mean plasma frequency is 4.09 eV for the majority spin and 3.09 eV for the minority spin, which add in squares. In these sums the two spins have 0.33 and 0.38 states per eV and atom, with root-mean-square velocities of 5.43 and 3.78 × 10⁵ m/s. With one relaxation time, the current's spin polarisation is 27%, in favour of the majority spin."]}, "run_times": {"this_property": ["r²SCAN single point with band energies, 31 runs (12 atoms, 648 k-points, spin-polarised): from 26 s (bands at 242 k-points) to 60 s (bands at 320 k-points) on 16 vCPUs, summing to 19 min.", "BoltzTraP2, band interpolation and Boltzmann transport, 5 runs (12 atoms): from 15 s (22 bands, 56 irreducible k-points) to 41 s (22 bands, 1,800 irreducible k-points) on 4 vCPUs (Intel Xeon), summing to 1.9 min.", "BoltzTraP2, band interpolation and Boltzmann transport (12 atoms, 23 bands, 4,800 irreducible k-points): 4.2 min on 32 vCPUs (AMD EPYC).", "Together these used 7.4 vCPU-hours."]}}